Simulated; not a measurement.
{"formula": "Ca(OH)2", "space_group": "P-3m1", "property": "lattice thermal conductivity", "of": {"temperature_K": 300}, "method": {"name": "the phonons' Boltzmann equation by relaxation times, with three-phonon and isotope scattering, and wave-like tunnelling between branches, on forces from r²SCAN+rVV10", "program": "The DFT code and phono3py 4.13, with our own scripts for the force constants", "known_error": "In our tests near 300 K, some in PBEsol, crystals that were too anharmonic for this method or had imaginary modes came out at 0.3 to 4 times the measured value."}, "notes": ["Hydrogen's zero-point motion is large, and its effect on the force constants is left out.", "The remaining notes are on the crystal's structure and ground state.", "The gap in r²SCAN+rVV10 is typically 20 to 30% too narrow, by our tests."], "caution": "Some of these results are doubtful; see the notes after them.", "structure": {"cell": {"a": 3.568, "c": 4.761}, "sites": [["Ca", "1a", 0, 0, 0], ["O", "2d", "1/3", "2/3", 0.2403], ["H", "2d", "1/3", "2/3", 0.4426]], "relaxed_in": "r²SCAN+rVV10", "starting_structure": "a measured one from the Crystallography Open Database"}, "values": {"conductivity_W_per_m_K": null}, "measured": ["The measured thermal conductivity of the lattice is 1.94 W/(m K), along c, a value that depended on the crystal's thickness, at 298 K, from the diffusivity by laser flash (Breuer et al., 2020).", "The measured thermal conductivity of the lattice is 16.1 W/(m K), in the basal plane, at 298 K, from the diffusivity by laser flash, on a single crystal (Breuer et al., 2020).", "Defects scatter too, so a real sample's value tends to lie below a perfect crystal's."], "ground_state": {"method": "r²SCAN+rVV10", "program": "dft", "energy_above_hull_meV_per_atom": 0, "magnetic_order": "none"}, "notes_on_the_results": {"notes": ["The conductivity isn't settled, since the fitted force constants give imaginary phonons, among them one of 17i cm⁻¹ at K (in the Brillouin zone of P-3m1), with 54% of its kinetic energy on H and 44% on Ca, so the crystal may be unstable at 0 K in this method, though the error from the fit or the k-points can be as large in a soft mode.", "With the imaginary modes simply left out, phono3py gives 4.0 W/(m K) at 300 K, as a mean over directions, with principal values from 1.5 to 5.3. That is by relaxation times and tunnelling, and without four-phonon scattering. It may be far off, and counts as no value. In our test in DFT, five real crystals with modes of up to 110i cm⁻¹ came out at 0.3 to 1.9 times their measured conductivities.", "Its harmonic spectrum, by frozen waves, leaves it unsettled whether any mode is imaginary. The lowest came out at 56i cm⁻¹ at K."]}, "run_times": {"this_property": ["Drawing of randomly displaced supercells: 1 s on 4 vCPUs (Intel Xeon).", "r²SCAN+rVV10 single point, 116 runs: from 5 s (20 atoms, 2×2×2 k-mesh) to 13 s (30 atoms, 20 k-points) on 4 vCPUs (AMD EPYC), summing to 15 min.", "r²SCAN+rVV10 single point, 2 runs (30 atoms, 3×3×3 k-mesh): 6 to 7 s each on 16 vCPUs (AMD EPYC).", "r²SCAN DFPT permittivity and Born charges with their ground state (5 atoms, 240 k-points, further k-points of its own for the field's response): 6 s on 4 vCPUs (AMD EPYC).", "phono3py, harmonic phonons, after a fit of force constants to given forces (5 atoms, 2,475 q-points): 15 s on 16 vCPUs (Intel Xeon).", "phono3py, phonon Boltzmann transport by relaxation times with three-phonon scattering, after a fit of force constants to given forces (5 atoms, 2,475 q-points): 2.1 min on 16 vCPUs (AMD EPYC).", "Together these used 1.7 vCPU-hours."]}}